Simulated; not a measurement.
{"formula": "Na2AgP2O7", "space_group": "C2/c", "property": "effective masses", "method": {"name": "r²SCAN without spin–orbit coupling or phonons, as the bare bands' conductivity masses, averaged over each edge's carriers at 300 K", "program": "The DFT code and BoltzTraP2 26.3.1"}, "notes": ["A carrier's mass is the harmonic mean over directions.", "The distance to the next band is the least at one k-point, among the states within 0.1 eV of the edge.", "The moments are held in their order, which a real crystal may have lost at 300 K. Another order, even of nearly the same energy, can halve or double a heavy mass.", "Values are capped at 50 mₑ. A heavier mass is only rough, and the interpolation's noise can make it far too light.", "Coordinates of k are in the reciprocal axes of the conventional cell.", "The remaining notes are on the crystal's structure and ground state.", "r²SCAN can choose the wrong magnetic order, or give one to a crystal that really has none."], "caution": "Some of these results are doubtful; see the notes after them.", "structure": {"cell": {"a": 14.613, "b": 5.889, "c": 8.192, "beta": 114.56}, "sites": [["Na", "8f", 0.2327, 0.1319, 0.3021], ["Ag", "4a", 0, 0, 0], ["P", "8f", 0.1085, 0.3543, 0.8491], ["O", "4e", 0, 0.5246, 0.25], ["O", "8f", 0.1096, 0.2425, 0.0188], ["O", "8f", 0.1181, 0.1783, 0.7178], ["O", "8f", 0.1874, 0.4652, 0.3945]], "relaxed_in": "r²SCAN", "starting_structure": "a calculated one from the Open Quantum Materials Database"}, "values": {"electron_mass_mₑ": 38, "electron_masses_by_direction_mₑ": {"at 13° from a": 27, "at 13° from the normal to the ab plane": 41, "along b": "over 50"}, "electron_density_of_states_mass_mₑ": 18, "effective_density_of_conduction_states_at_300_K_per_cm3": 2e+21, "conduction_bottom_at": "zone-boundary point k = (1, 0, −0.5)", "distance_to_the_next_conduction_band_of_its_spin_eV": 3.18, "hole_mass_mₑ": 29, "hole_masses_by_direction_mₑ": {"at 3° from a": 20, "along b": 36, "at 3° from the normal to the ab plane": 37}, "hole_density_of_states_mass_mₑ": 18, "effective_density_of_valence_states_at_300_K_per_cm3": 1.8e+21, "valence_top_at": "zone-boundary point k = (0.5, 0.5, −0.5)", "distance_to_the_next_valence_band_of_its_spin_eV": 0.7}, "ground_state": {"method": "r²SCAN", "program": "dft", "energy_above_hull_meV_per_atom": 0, "magnetic_order": "antiferromagnetic"}, "notes_on_the_results": {"notes": ["The conduction band comes within 0.02 eV of its bottom at the zone-boundary point k = (0.5, 0.5, −0.5) too.", "Electrons, whose edge lies at the zone-boundary point k = (1, 0, −0.5): 27.3 mₑ at 13° from a, 41.4 at 13° from the normal to the ab plane and 53 along b, with a harmonic mean of 37.6. Their band comes within 0.02 eV of that edge at the zone-boundary point k = (0.5, 0.5, −0.5), where the gap counts as direct. Their density-of-states mass, with all bands and valleys, is 18.2 mₑ. At the edge's own wavevector, the next band of its spin lies 4.22 eV higher. Among the states within 0.1 eV of the edge, that vertical distance falls to about 3.18 eV.", "The gap of these bands, 0.96 eV, is well under HSE06's, 2.34, so their edges may be other states than the real ones, or have other shapes.", "The remaining notes are on the crystal's structure and ground state.", "Without a U, the gap in r²SCAN of a compound with moments on an open d shell can be several times too narrow."], "on_the_method": {"known_error": "We have no test on magnets or on bands as narrow as its electrons' and holes', whose masses depend strongly on the functional, and whose real carriers often hop as small polarons."}}, "run_times": {"this_property": ["r²SCAN single point with band energies, 4 runs (24 atoms, 135 k-points, spin-polarised): from 31 s (bands at 40 k-points) to 80 s (bands at 320 k-points) on 16 vCPUs (Intel Xeon), summing to 3.8 min.", "BoltzTraP2, band interpolation and Boltzmann transport (24 atoms, 4 bands, 101 irreducible k-points): 4 s on 4 vCPUs (AMD EPYC).", "Together these used 61 vCPU-minutes."]}}